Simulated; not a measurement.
{"formula": "Rb2GeBr5Cl", "space_group": "I4mm", "property": "electric field gradients and quadrupole couplings", "method": {"name": "r²SCAN+rVV10", "program": "dft", "known_error": "In our tests on 74 crystals, 83 quadrupole couplings of various elements lay typically 10% from the measured ones, and within 25% four times in five, though small ones can be far off."}, "notes": ["The gradients are for atoms at rest. Vzz is the tensor's principal value of largest size. A coupling is the size of eQVzz/h, for the isotope's tabulated quadrupole moment Q (Stone, IAEA, INDC(NDS)-0833, 2021). A site's number counts its element's sites in the structure's order."], "caution": "The crystal's structure or ground state is in some doubt; see the notes after the results.", "values": {"sites": {"Rb": {"Vzz_1e21_V_per_m2": 0.51, "asymmetry": 0.0, "isotope": "87Rb", "quadrupole_coupling_size_MHz": 1.64, "highest_NQR_line_MHz": 0.821}, "Ge": {"Vzz_1e21_V_per_m2": -0.144, "asymmetry": 0.0, "isotope": "73Ge", "quadrupole_coupling_size_MHz": 0.685, "highest_NQR_line_MHz": 0.114}, "Br1": {"Vzz_1e21_V_per_m2": 42.4, "asymmetry": 0.0, "isotope": "79Br", "quadrupole_coupling_size_MHz": 317, "highest_NQR_line_MHz": 158}, "Br2": {"Vzz_1e21_V_per_m2": 42.2, "asymmetry": 0.0, "isotope": "79Br", "quadrupole_coupling_size_MHz": 315, "highest_NQR_line_MHz": 157}, "Cl": {"Vzz_1e21_V_per_m2": 20.2, "asymmetry": 0.0, "Vzz_axis": "along c (towards a neighbouring Ge)", "isotope": "35Cl", "quadrupole_coupling_size_MHz": 40.0, "highest_NQR_line_MHz": 20.0}}}, "structure": {"cell": {"a": 7.309, "c": 10.26}, "sites": [["Rb", "4b", 0, 0.5, 0], ["Ge", "2a", 0, 0, 0.2483], ["Br", "2a", 0, 0, 0.4913], ["Br", "8c", 0.2407, 0.2407, 0.2493], ["Cl", "2a", 0, 0, 0.0227]], "relaxed_in": "r²SCAN+rVV10", "starting_structure": "a calculated one from the Alexandria database"}, "ground_state": {"method": "r²SCAN+rVV10", "program": "dft", "energy_above_hull_meV_per_atom": 4, "magnetic_order": "none"}, "notes_on_the_results": {"notes": ["By Löwdin's projections, Cl's p orbital along the axis of Vzz holds 1.56 electrons, and the two across it 1.95 each on average. These counts move charge from anions to cations, so they compare only between sites with like neighbours, and to about 0.03 electron. In our tests such counts followed large changes of a gradient, but not always those of about 10%.", "The remaining notes are on the crystal's structure and ground state.", "At its size, the gap in r²SCAN+rVV10 is typically 20 to 40% too narrow, by our tests, and can be under half the real one."]}, "run_times": {"this_property": ["r²SCAN+rVV10 single point with electric field gradients (9 atoms, 5×5×5 k-mesh): 21 s on 4 vCPUs (Intel Xeon).", "r²SCAN+rVV10 single point (9 atoms, 5×5×5 k-mesh): 28 s on 4 vCPUs (Intel Xeon).", "Together these used 3.3 vCPU-minutes."]}}